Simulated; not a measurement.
{"formula": "Lu3B5O12", "space_group": "Pmna", "property": "point defect", "of": {"defect": "interstitial H"}, "method": {"name": "DD-RSH-CAM supercell at one k-point, with the atoms held where r²SCAN left them after a search in PBEsol, and corrected for its size", "program": "VASP 6.6.1, with our DFT code for the band gap and the permittivities, and pydefect 0.10.1 for the correction", "known_error": "Hydrogen's levels were 0.13 eV from measured ones on average in eight semiconductors, though in wide gaps it came out deep where a shallow state is also seen."}, "notes": ["Charges from +1 to −1 were calculated, in a supercell of 160 atoms whose images lie 9.1 Å apart. There, at one mean-value k-point, away from Γ, VASP relaxed eleven defect structures with PBEsol, and then, with r²SCAN, the best at each charge that the defect held. A relaxation stops, often at its first step in the second functional, once it is predicted to gain under 4 meV more in the first or 8 meV in the second, and that gain is counted. One that runs out of steps may have up to 50 meV left. The size correction (after Kumagai and Oba) uses a static permittivity of 9.6 to 10.1 by axis.", "Only its likeliest places were calculated, so a lower one may have been missed. Only the nearest neighbours are listed, so longer bonds may be left out.", "In our tests on nine oxides of Zn, Cd or main-group metals, DD-RSH-CAM's gap was always wider than the measured one, by 0.7 eV on average. So this gap may be too wide, and levels may lie nearer one edge or both than is given.", "The remaining notes are on the crystal's structure and ground state.", "The measured crystal that matches it was made under high pressure, and may be only metastable at normal pressure.", "The gap in r²SCAN is typically 20 to 30% too narrow, by our tests."], "values": {"host_band_gap_eV": 8.99, "stable_charges": [1, -1], "transition_levels": [{"charges": "+1/-1", "above_valence_band_eV": 6.29, "below_conduction_band_eV": 2.7}]}, "structure": {"cell": {"a": 12.728, "b": 4.573, "c": 12.424}, "sites": [["Lu", "4e", 0.1322, 0, 0], ["Lu", "8i", 0.1354, 0.0028, 0.3064], ["B", "4f", 0.3384, 0.5, 0], ["B", "4h", 0, 0.4575, 0.3736], ["B", "4h", 0, 0.4628, 0.1492], ["B", "8i", 0.2019, 0.4677, 0.8491], ["O", "4g", 0.25, 0.66, 0.25], ["O", "4h", 0, 0.2394, 0.6398], ["O", "4h", 0, 0.242, 0.0697], ["O", "4h", 0, 0.3043, 0.2613], ["O", "8i", 0.0949, 0.3396, 0.855], ["O", "8i", 0.0959, 0.335, 0.4257], ["O", "8i", 0.2041, 0.2215, 0.1517], ["O", "8i", 0.2331, 0.3087, 0.5644]], "relaxed_in": "r²SCAN", "starting_structure": "a measured one from the Crystallography Open Database"}, "ground_state": {"method": "r²SCAN", "program": "our DFT code", "energy_above_hull_meV_per_atom": 0, "magnetic_order": "none"}, "notes_on_the_results": {"notes": ["VASP then ran DD-RSH-CAM on three of the defect's structures and on the perfect cell, with the atoms held. Those are the states that were stable in r²SCAN or might become so, and the hybrid hasn't tested any other charge. The valence-band top is the perfect cell's highest level, moved by r²SCAN's step from its k-point to the true top, and the gap of 9.0 eV is DD-RSH-CAM's by our DFT code. DD-RSH-CAM's share of exact exchange falls from 100% at short range to 29% at long range, which is the inverse of the crystal's electronic permittivity, and is half way between at 0.3 Å.", "As the Fermi level rises through the gap, the defect's charge goes from +1 to −1. (+1/−1) lies 6.29 eV above the valence-band top and 2.70 eV below the conduction-band bottom. It takes more than one electron at once (negative U), and there the charge 0 lies 1.19 eV higher.", "Counting from the valence-band top, the study from r²SCAN's energies, in HSE06's gap of 7.2 eV, has (+1/−1) at 5.02 eV. That puts (+1/−1) 2.15 eV below HSE06's conduction-band bottom.", "At a charge of +1, it has 1 O at 1.09 Å. At a charge of −1, it has 2 Lu at 2.03 Å, 4 O at 2.15 to 2.19 Å and 2 B at 2.46 Å."]}, "run_times": {"this_property": ["Our DFT code, r²SCAN DFPT permittivity and Born charges with their ground state (80 atoms, 12 k-points, further k-points of its own for the field's response): 1.7 min on 16 vCPUs (Intel Xeon).", "Our DFT code, RPA@r²SCAN dielectric matrix at one q-point with its ground state (80 atoms, 2 k-points, 3,016 empty bands, 100 eV screening cutoff): 13 min on 16 vCPUs (Intel Xeon).", "Our DFT code, DD-RSH-CAM single point (80 atoms, 8 k-points): 4.2 min on 32 vCPUs (Intel Xeon).", "Our DFT code, DD-RSH-CAM's screened stand-in single point with band energies (80 atoms, 8 k-points, bands at 2 k-points): 6.7 min on 32 vCPUs (Intel Xeon).", "Our DFT code, r²SCAN single point (80 atoms, 12 k-points): 9 s on 16 vCPUs (AMD EPYC).", "Our DFT code, HSE06 single point with band energies (80 atoms, 8 k-points, bands at 2 k-points): 5.3 min on 32 vCPUs (Intel Xeon).", "Our DFT code, r²SCAN single point with band energies (80 atoms, 32 k-points, bands at 4 k-points): 22 s on 16 vCPUs (AMD EPYC).", "Our DFT code, r²SCAN DFPT Γ-point phonons, permittivity and Born charges with their ground state (80 atoms, 12 k-points, further k-points of its own for the field's response): 4.2 min on 16 vCPUs (AMD EPYC).", "pydefect, finite-size charge corrections, 13 runs: 2 to 4 s each on 4 vCPUs, summing to 41 s.", "Its runs, timed or not, include those on the perfect crystal, and the semilocal search for the defect's structures."]}}